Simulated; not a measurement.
{"formula": "BiBr3", "space_group": "C2/m", "property": "one free layer's structure and bands, and the energy to peel it off the crystal", "method": {"name": "r²SCAN+rVV10, with HSE06 for the gap that is marked so", "program": "dft", "known_error": "In our tests its exfoliation energies lay within the wide scatter of measurements for three crystals and 35% under the one measurement for a fourth, the gaps of 11 monolayers were on average a fifth narrower than tunnelling spectra give on a substrate (which itself narrows them), and the ionisation energies of three dichalcogenides were within 0.15 eV of the usual values on a substrate, so that with the narrow gaps their affinities came out 0.4 to 0.6 eV too large, while wide-gap BN's ionisation energy was 1.5 eV too small. Those tests were all without HSE06."}, "notes": ["The layer's other figures leave out spin–orbit coupling.", "The shortest contact between the crystal's layers is Br–Br.", "The layer was relaxed with about 14 Å of vacuum between its images, keeping its symmetry, and wasn't tested for distortions or unstable vibrations. Its cell is converged to about 0.3% by its stress, with any steps made between relaxations in fixed cells.", "The space group and the ground state are the bulk crystal's, as are the sizes of the errors in the later notes, though their warnings about the method hold for the layer too.", "The remaining notes are on the crystal's structure and ground state.", "Without spin–orbit coupling, the gap in r²SCAN+rVV10 of a compound of Pb, Bi or Po can be far wider than the real one, as it is in PbTe and Bi₂Te₃.", "With spin–orbit coupling a gap in r²SCAN+rVV10 is usually too narrow, so it needn't be nearer the real one than the gap without."], "caution": "Some of these results are doubtful; see the notes after them.", "structure": {"free_layer": {"layer_group_in_its_standard_setting": "p-31m", "cell": {"a": 7.148, "b": 7.148, "gamma": 120.0}, "columns": ["element", "x", "y", "height_Å"], "atoms": [["Bi", 0.3333, 0.6667, 0.0], ["Bi", 0.6667, 0.3333, 0.0], ["Br", 0.0, 0.6558, -1.663], ["Br", 0.3442, 0.3442, -1.663], ["Br", 0.6558, 0.0, -1.663], ["Br", 0.0, 0.3442, 1.663], ["Br", 0.3442, 0.0, 1.663], ["Br", 0.6558, 0.6558, 1.663]], "relaxed_in": "r²SCAN+rVV10"}, "bulk_crystal": {"cell": {"a": 7.133, "b": 12.35, "c": 6.825, "beta": 110.19}, "sites": [["Bi", "4g", 0, 0.1664, 0], ["Br", "4i", 0.2428, 0, 0.2622], ["Br", "8j", 0.2463, 0.1697, 0.7439]], "relaxed_in": "r²SCAN+rVV10", "starting_structure": "a calculated one from the Materials Project"}}, "values": {"exfoliation_energy_meV_per_Å2": 10.8, "exfoliation_energy_meV_per_atom": 60, "layer_band_gap_eV": 3.36, "layer_gap_is_direct": false, "layer_least_direct_gap_eV": 3.49, "layer_valence_top_at": "a point 0.6 of the way from Γ to M", "layer_conduction_bottom_at": "Γ", "layer_band_gap_hse06_eV": 3.78, "layer_band_gap_with_spin_orbit_eV": 2.41, "layer_ionisation_energy_eV": 7.44, "layer_electron_affinity_eV": 4.08, "layer_magnetic_order": "none", "layer_thickness_between_outermost_nuclei_Å": 3.33, "layer_strain_when_freed_percent": {"least": 0.2, "greatest": 0.3}, "layer_spacing_in_the_crystal_Å": 6.41, "shortest_contact_between_layers_Å": 3.89}, "ground_state": {"method": "r²SCAN+rVV10", "program": "dft", "energy_above_hull_meV_per_atom": 0, "magnetic_order": "none"}, "notes_on_the_results": {"notes": ["Where the edges lie is less sure than the gap, since other valleys may come close.", "In HSE06, by the DFT code, at the same positions and without spin–orbit coupling, the layer's gap is 3.78 eV, indirect by 0.14 eV. The crystal's gap in HSE06 is 3.45 eV.", "In the DFT code's r²SCAN+rVV10, the layer's gap is 2.41 eV with spin–orbit coupling and 3.36 eV without."]}, "run_times": {"this_property": ["r²SCAN+rVV10 single point, 9 runs (8 atoms): from 9 s to 12 s (both of those: 80 k-points) on 4 vCPUs (AMD EPYC), summing to 95 s.", "r²SCAN+rVV10 relaxation in a fixed cell, 4 runs (8 atoms, 16 k-points, cell with vacuum): from 8 s (5 steps) to 10 s (4 steps) on 16 vCPUs (AMD EPYC), summing to 36 s.", "r²SCAN+rVV10 single point with band energies, 4 runs (8 atoms, cell with vacuum): from 8 s (16 k-points, bands at 29 k-points) to 17 s (16 k-points, bands at 43 k-points) on 16 vCPUs (AMD EPYC), summing to 44 s.", "HSE06 single point with band energies, 2 runs (8 atoms, bands at 2 k-points): 13 s (3×3×3 k-mesh) and 27 s (12 k-points, cell with vacuum) on 16 vCPUs (AMD EPYC).", "r²SCAN+rVV10+SOC single point with band energies, 2 runs (8 atoms, 12 k-points, cell with vacuum): 12 s (bands at 11 k-points) and 12 s (with a search for the band edges over many further k-points) on 16 vCPUs (AMD EPYC).", "Together these used 45 vCPU-minutes."]}}